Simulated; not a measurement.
{"formula": "Ba2Pd6SiSb", "space_group": "R-3m", "property": "plasma frequency and Fermi velocity", "method": {"name": "r²SCAN", "program": "The DFT code and BoltzTraP2 26.3.1", "known_error": "In our tests on 28 metals, its plasma frequencies missed the measured ones by 13% in the median and were mostly too high, most of all in the magnets Fe and FeSn, at 1.7 and 2.6 times the measured."}, "notes": ["BoltzTraP2 interpolated the bands from 111 irreducible k-points. The sums over the Fermi surface are at 300 K, without spin–orbit coupling. The plasma frequency is Drude's, unscreened. All electrons are taken to have one mean free path λ, which isn't calculated. Correlations that make electrons heavier are left out."], "values": {"plasma_frequency_eV": 2.98, "rms_fermi_velocity_1e5_m_per_s": 4.36, "resistivity_times_mean_free_path_1e-16_ohm_m2": 26.4, "lowest_plasma_frequency_eV": 2.44, "highest_plasma_frequency_eV": 3.21, "resistivity_times_mean_free_path_along_best_axis_1e-16_ohm_m2": 23.8, "resistivity_times_mean_free_path_along_worst_axis_1e-16_ohm_m2": 33.8}, "structure": {"cell": {"a": 6.904, "c": 16.595}, "sites": [["Ba", "6c", 0, 0, 0.2795], ["Pd", "18h", 0.1317, 0.8683, 0.1092], ["Si", "3a", 0, 0, 0], ["Sb", "3b", 0, 0, 0.5]], "relaxed_in": "r²SCAN", "starting_structure": "a calculated one from the Alexandria database"}, "ground_state": {"method": "r²SCAN", "program": "dft", "energy_above_hull_meV_per_atom": 55, "magnetic_order": "none"}, "notes_on_the_results": {"notes": ["The plasma frequency is 3.21 eV in the ab plane and 2.44 along c, with a root mean square of 2.98. On their own k-mesh, these sums have 0.41 states per eV and atom at the Fermi level.", "The resistivity times λ is 23.8 × 10⁻¹⁶ Ω m² in the ab plane and 33.8 along c, with a harmonic mean of 26.4."]}, "run_times": {"this_property": ["r²SCAN single point with band energies (10 atoms, 6×6×6 k-mesh, bands at 44 k-points): 16 s on 4 vCPUs (AMD EPYC).", "r²SCAN single point with band energies, 2 runs (10 atoms, 6×6×6 k-mesh): 15 s (bands at 111 k-points) and 18 s (bands at 320 k-points) on 16 vCPUs (AMD EPYC).", "BoltzTraP2, band interpolation and Boltzmann transport, 2 runs (10 atoms, 4 bands): 4 s (44 irreducible k-points) and 4 s (111 irreducible k-points) on 4 vCPUs (AMD EPYC).", "Together these used 10 vCPU-minutes."]}}